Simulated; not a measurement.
{"material": "amorphous Si₂N₂O", "defect": "Sb in place of Si", "method": "These results are calculated by density functional theory, in the hybrid HSE06 unless a key names another functional. The film is modelled by 6 periodic cells, with no surface, which were chosen from 32 for a low energy, a wide gap and few dangling bonds. First the learned potential PET-MAD-S 1.6 quenched 1 from the melt at about 60 K/ps, with springs to keep hot anions from pairing; learned NEP potentials quenched 5 from the melt at about 4 K/ps and a chosen density, with springs against gas molecules, and the learned PET-MAD-S 1.6 annealed those. r²SCAN then aged each by keeping whichever of over 100 local disturbances lowered it, and r²SCAN+rVV10 relaxed it to zero stress. Plain r²SCAN then relaxed its atoms once more. Each site is a random Si atom of a cell. The film only relaxes about the defect, and isn't melted or annealed with it, so an impurity that was there during growth may be bonded otherwise. Our plane-wave PAW DFT code relaxed each charge at fixed volume and spin, first in r²SCAN (500 eV) from distorted starts and from the neighbouring charges' structures, and then in HSE06 (450 eV) from the best of those, at the k-point (¼, ¼, ¼), with Γ too for the band edges. Spin–orbit coupling and zero-point motion are left out. Charged cells have Kumagai and Oba's correction, and vertical levels that of Gake et al., both in our own code, with the film's dielectric constants from perturbation theory in r²SCAN, at Γ in one to three of its cells.", "known_error": "In our tests, mostly on vacancies, H and main-group guests in oxides and nitrides, a site's thermodynamic level in HSE06 moved by 0.05 eV in VASP at the same structures (root mean square), by 0.2 in a cell four times as large, and by 0.2 with 60% more starts, which moved a mean of six sites by 0.1. Most hardly moved, and a few by 1 eV or more. Those starts moved HSE06's vertical levels by 0.4 eV, and formation energies in both HSE06 and r²SCAN by 0.2, apart from two sites in Si₃N₄. Where we compared them, HSE06's gaps of such cells lay from about 1.5 eV under measured ones (SiO₂ and AlN) to about 1 over (Nb₂O₅), so whether a level near an edge is in a real film's gap isn't settled.", "check_against_measurements": "We found no measured level of an identified defect in an amorphous nitride. In HSE06, eleven vertical levels in amorphous oxides were 0.9 eV from measured absorption, photoemission and detrapping energies (root mean square), which misses our bar of 0.6, though an absorption also has the attraction that these leave out. The error in a change was 1.2 eV, against 2.1 for predicting none. HSE06's thermodynamic levels in two silicate glasses failed against redox potentials in melts: under 80% of pairs were in order, and changes were worse than predicting none. A melt compensates each charge and these cells don't, and the errors follow the defect's charge, by about 1 eV for each unit.", "definitions": "A level is the Fermi level at which two relaxed charges are equal in energy, whatever barrier lies between them. A vertical level keeps the atoms of its first charge, and has no attraction between electron and hole. Each method's edges are its own highest filled and lowest empty levels of the same cell with nothing added. They can be tail states, and they and the film's own traps can lie on the miscoordinated atoms that a fast quench leaves. U is the level at which a charge gains an electron less that at which it loses one. It is given only at sites where every carrier is on or beside the defect, and the spin on the Sb changes in both steps with no bond between anions made or broken, so its mean needn't be the difference of the mean levels. A carrier counts as spread if under about half of it lies in a sphere of 15 atoms' volume. So small a cell can't hold a shallow, hydrogen-like state. A state with no unpaired electron is spin-restricted. Each method has its own state of each charge, which is the lowest that it found, except that one with a spread carrier has to be 0.7 eV lower to count, and one with a carrier trapped elsewhere 0.5 eV. Charges that weren't tried can be lower, as the film itself can trap further carriers. A bond is any contact within 0.45 Å of the covalent radii's sum that no third atom bridges at over 80°. Formation energies have the Fermi level at the method's own valence edge, and exchange atoms with rhombohedral Sb and Si. They leave out what the glass itself gained, where undoing the defect shows a gain. If the Sb held all the change, its formal valence would be the charge plus 4. An atom's spin or share is that in its Voronoi cell.", "charges_tried": ["+1", "0", "−1"], "site": "1 of 6", "place_angstrom": [8.79, 9.6, 5.28], "bonds_of_the_Si_that_was_there_in_r2scan": "O at 1.65, N at 1.71, N at 1.77, N at 1.85 Å", "the_host_cells_atoms_by_number_of_bonds_in_r2scan": {"N": {"3": 44}, "O": {"2": 22}, "Si": {"4": 44}}, "structure_before_relaxing_made_from_the_r2scan_host": {"lattice_angstrom": [[11.022, -0.137, 0.061], [-0.137, 10.921, 0.035], [0.061, 0.035, 10.791]], "positions_angstrom": {"N1": [3.45, 0.89, 3.95], "N2": [7.99, 3.3, 9.17], "N3": [1.53, 9.65, 4.34], "N4": [6.12, 5.06, 7.89], "N5": [3.49, 0.44, 9.02], "N6": [10.26, 2.83, 3.14], "N7": [5.55, 7.4, 6.23], "N8": [6.37, 1.04, 4.39], "N9": [5.03, 4.61, 10.49], "N10": [3.64, 9.05, 10.58], "N11": [4.93, 0.68, 6.58], "N12": [4.88, 2.7, 8.5], "N13": [4.54, 2.79, 2.05], "N14": [6.62, 2.12, 0.44], "N15": [1.38, 8.79, 1.58], "N16": [0.16, 9.2, 6.72], "N17": [6.08, 4.74, 2.17], "N18": [4.64, 6.94, 9.14], "N19": [0.5, 1.02, 10.42], "N20": [4.67, 9.4, 4.94], "N21": [1.73, 7.89, 9.53], "N22": [10.86, 1.03, 7.78], "N23": [0.22, 6.28, 5.93], "N24": [6.95, 2.76, 6.6], "N25": [2.53, 2.38, 7.16], "N26": [7.3, 9.43, 4.46], "N27": [10.36, 9.59, 9.31], "N28": [8.84, 5.11, 7.34], "N29": [10.56, 7.89, 3.03], "N30": [3.05, 0.75, 0.91], "N31": [2.53, 7.8, 6.18], "N32": [8.3, 6.75, 2.13], "N33": [10.37, 7.36, 0.24], "N34": [9.1, 0.98, 10.05], "N35": [9.21, 7.87, 5.26], "N36": [0.75, 1.43, 5.12], "N37": [8.6, 5.72, 10.04], "N38": [2.05, 6.96, 3.7], "N39": [0.64, 3.85, 7.04], "N40": [9.26, 0.19, 4.24], "N41": [9.79, 4.44, 0.94], "N42": [3.1, 6.57, 0.95], "N43": [4.09, 9.12, 7.78], "N44": [10.11, 7.2, 8.21], "O45": [8.88, 10.09, 6.84], "O46": [9.87, 9.85, 1.2], "O47": [10.54, 3.34, 9.5], "O48": [2.37, 10.61, 6.56], "O49": [6.84, 0.93, 8.58], "O50": [6.06, 7.17, 3.55], "O51": [3.49, 4.93, 3.18], "O52": [5.25, 3.57, 4.64], "O53": [3.29, 4.76, 8.22], "O54": [2.64, 5.07, 5.75], "O55": [0.96, 5.16, 2.22], "O56": [7.74, 3.3, 3.99], "O57": [2.48, 2.73, 9.91], "O58": [1.22, 2.88, 1.32], "O59": [0.76, 0.7, 2.84], "O60": [7.61, 0.08, 2.02], "O61": [5.17, 0.2, 2.26], "O62": [9.73, 3.52, 5.61], "O63": [5.55, 10.76, 10.72], "O64": [5.86, 6.99, 0.84], "O65": [9.43, 5.41, 3.97], "O66": [7.38, 7.38, 8.23], "Si67": [5.92, 6.76, 7.84], "Si68": [9.25, 3.81, 4.11], "Si69": [10.39, 4.69, 6.56], "Si70": [5.65, 3.52, 0.91], "Si71": [5.9, 1.73, 7.52], "Si72": [6.59, 2.67, 4.93], "Si73": [6.59, 6.4, 2.18], "Si74": [6.31, 0.56, 1.16], "Si75": [4.82, 4.06, 3.15], "Si76": [1.79, 0.45, 4.12], "Si77": [10.37, 7.54, 6.53], "Si78": [-0.01, 8.1, 9.4], "Si79": [3.89, 10.71, 10.58], "Si80": [7.62, 0.06, 3.66], "Si81": [3.29, 2.1, 8.67], "Si82": [3.92, 1.23, 2.32], "Si83": [9.26, 6.14, 0.75], "Si84": [4.81, 4.37, 8.78], "Si85": [4.87, 0.24, 4.88], "Si86": [9.22, 4.12, 10.12], "Si87": [6.03, 8.3, 4.73], "Si88": [10.08, 10.69, 10.61], "Si89": [1.87, 6.44, 5.35], "Si90": [4.15, 8.36, 6.25], "Si91": [1.65, 9.28, 5.99], "Si92": [9.28, 7.0, 3.66], "Si93": [0.86, 2.12, 6.69], "Si94": [7.5, 4.04, 7.65], "Si95": [10.61, 1.26, 3.86], "Si96": [2.34, 4.12, 7.06], "Si97": [3.67, 10.72, 7.55], "Si98": [4.69, 6.29, 10.82], "Si99": [10.53, 1.73, 9.34], "Si100": [10.69, 8.48, 1.47], "Si101": [2.33, 8.04, 0.41], "Si102": [8.66, 6.42, 8.5], "Si103": [7.6, 1.76, 9.76], "Si104": [0.05, 3.86, 1.82], "Si105": [10.28, 10.24, 7.7], "Si106": [1.23, 8.39, 3.25], "Si107": [1.76, 1.75, 0.3], "Si108": [2.42, 5.86, 2.42], "Si109": [3.47, 8.23, 9.07], "Sb110": [8.79, 9.6, 5.28]}}, "gap_in_hse06_ev": 5.14, "gap_in_r2scan_ev": 4.16, "levels": [{"charges": "+1/0", "above_valence_edge_in_hse06_ev": 1.63, "below_conduction_edge_in_hse06_ev": 3.51, "above_valence_edge_in_r2scan_ev": 0.92}, {"charges": "0/−1", "above_valence_edge_in_hse06_ev": 2.3, "below_conduction_edge_in_hse06_ev": 2.84, "above_valence_edge_in_r2scan_ev": 1.67}], "vertical_levels": [{"from_charge": "+1", "to_charge": "0", "above_valence_edge_in_hse06_ev": 3.01, "below_conduction_edge_in_hse06_ev": 2.12}, {"from_charge": "0", "to_charge": "+1", "above_valence_edge_in_hse06_ev": 0.47, "below_conduction_edge_in_hse06_ev": 4.67}, {"from_charge": "0", "to_charge": "−1", "above_valence_edge_in_hse06_ev": 3.35, "below_conduction_edge_in_hse06_ev": 1.78}, {"from_charge": "−1", "to_charge": "0", "above_valence_edge_in_hse06_ev": 1.35, "below_conduction_edge_in_hse06_ev": 3.79}], "u_by_charge_in_hse06_ev": {"0": 0.67}, "states_in_hse06": [{"charge": "+1", "unpaired_electrons": 0, "lowest_of_the_charges_tried_at_fermi_levels": "below 1.63 eV", "formation_energy_in_r2scan_ev": 3.67, "correction_included_in_hse06_ev": 0.44, "bonds_of_the_added_Sb": "O at 1.92, N at 1.97, N at 1.99, N at 2.02, N at 2.40 Å", "unpaired_electrons_tried_in_either_method": [0], "starts": {"HSE06": 1, "r²SCAN": 12}, "largest_force_ev_per_angstrom": 0.032, "relaxed_positions_of_atoms_that_moved_over_0.15_angstrom": {"N16": [-0.04, 9.24, 6.52], "N35": [9.1, 7.6, 5.33], "N40": [9.25, 0.35, 4.15], "O45": [8.77, 10.19, 7.1], "Sb110": [9.01, 9.59, 5.29]}}, {"charge": "0", "unpaired_electrons": 1, "carriers": "on or beside the defect", "lowest_of_the_charges_tried_at_fermi_levels": "above 1.63 eV and below 2.30 eV", "formation_energy_in_r2scan_ev": 4.59, "bonds_of_the_added_Sb": "O at 1.97, N at 2.00, N at 2.10, N at 2.14 Å", "atoms_with_most_spin": [{"atom": "Sb110", "spin": 0.35}, {"atom": "N40", "spin": 0.25, "from_the_added_atom_angstrom": 2.1, "bonds": "Si at 1.71, Si at 1.72, Sb at 2.14 Å"}, {"atom": "N35", "spin": 0.18, "from_the_added_atom_angstrom": 2.1, "bonds": "Si at 1.76, Si at 1.79, Sb at 2.10 Å"}], "unpaired_electrons_tried_in_either_method": [1], "starts": {"HSE06": 1, "r²SCAN": 12}, "largest_force_ev_per_angstrom": 0.041, "relaxed_positions_of_atoms_that_moved_over_0.15_angstrom": {"N35": [9.11, 7.56, 5.36], "N40": [9.16, 0.61, 4.11], "O45": [8.87, 10.15, 7.02], "O65": [9.58, 5.35, 3.91], "Sb110": [9.19, 9.65, 5.14]}}, {"charge": "−1", "unpaired_electrons": 0, "carriers": "on or beside the defect", "lowest_of_the_charges_tried_at_fermi_levels": "above 2.30 eV", "formation_energy_in_r2scan_ev": 6.27, "correction_included_in_hse06_ev": 0.11, "bonds_of_the_added_Sb": "O at 2.04, N at 2.05, N at 2.25, N at 2.26 Å", "unpaired_electrons_tried_in_either_method": [0, 2], "starts": {"HSE06": 1, "r²SCAN": 19}, "largest_force_ev_per_angstrom": 0.011, "relaxed_positions_of_atoms_that_moved_over_0.15_angstrom": {"N6": [10.41, 2.96, 3.13], "N26": [7.41, 9.54, 4.36], "N35": [9.09, 7.49, 5.36], "N40": [9.09, 0.81, 4.1], "O45": [8.9, 10.14, 7.0], "O55": [1.02, 5.25, 2.05], "O65": [9.65, 5.33, 3.85], "Si80": [7.59, 0.22, 3.63], "Si87": [6.18, 8.4, 4.74], "Si95": [10.62, 1.41, 3.8], "Sb110": [9.33, 9.72, 5.05]}}]}